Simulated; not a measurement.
{"formula": "LaNiCuAl5", "space_group": "Imm2", "property": "plasma frequency and Fermi velocity", "method": {"name": "r²SCAN", "program": "The DFT code and BoltzTraP2 26.3.1", "known_error": "In our tests on 28 metals, its plasma frequencies missed the measured ones by 13% in the median and were mostly too high, most of all in the magnets Fe and FeSn, at 1.7 and 2.6 times the measured."}, "notes": ["BoltzTraP2 interpolated the bands from 244 irreducible k-points. The sums over the Fermi surface are at 300 K, without spin–orbit coupling. The plasma frequency is Drude's, unscreened. All electrons are taken to have one mean free path λ, which isn't calculated. Correlations that make electrons heavier are left out."], "values": {"plasma_frequency_eV": 4.57, "rms_fermi_velocity_1e5_m_per_s": 6.86, "resistivity_times_mean_free_path_1e-16_ohm_m2": 16.8, "lowest_plasma_frequency_eV": 4.22, "highest_plasma_frequency_eV": 4.97, "resistivity_times_mean_free_path_along_best_axis_1e-16_ohm_m2": 14.9, "resistivity_times_mean_free_path_along_worst_axis_1e-16_ohm_m2": 18.5}, "structure": {"cell": {"a": 4.028, "b": 7.092, "c": 9.655}, "sites": [["La", "2a", 0, 0, 0], ["Ni", "2b", 0, 0.5, 0.2378], ["Cu", "2b", 0, 0.5, 0.7583], ["Al", "2b", 0, 0.5, 0.0018], ["Al", "4d", 0, 0.1836, 0.659], ["Al", "4d", 0, 0.1924, 0.3446]], "relaxed_in": "r²SCAN", "starting_structure": "a calculated one from the Open Quantum Materials Database"}, "ground_state": {"method": "r²SCAN", "program": "dft", "energy_above_hull_meV_per_atom": 0, "magnetic_order": "none"}, "notes_on_the_results": {"notes": ["The plasma frequency is 4.97 eV along a, 4.48 along c and 4.22 along b, with a root mean square of 4.57. On their own k-mesh, these sums have 0.29 states per eV and atom at the Fermi level.", "The resistivity times λ is 14.9 × 10⁻¹⁶ Ω m² along a, 17.5 along c and 18.5 along b, with a harmonic mean of 16.8."]}, "run_times": {"this_property": ["r²SCAN single point with band energies (8 atoms, 320 k-points, bands at 98 k-points): 28 s on 4 vCPUs (AMD EPYC).", "r²SCAN single point with band energies, 2 runs (8 atoms, 320 k-points): 15 s (bands at 244 k-points) and 16 s (bands at 320 k-points) on 16 vCPUs (AMD EPYC).", "BoltzTraP2, band interpolation and Boltzmann transport, 2 runs (8 atoms, 5 bands): 12 s (98 irreducible k-points) and 14 s (244 irreducible k-points) on 4 vCPUs (AMD EPYC).", "Together these used 12 vCPU-minutes."]}}